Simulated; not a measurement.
{"series": "Mo((CH3)3CN)2(CH3NCH2)(N(CH3)2)*, on the clean faces of conductors", "what_changes": "the face", "about": "These values are gathered from the members' own records, and the series may have further members that aren't given here. A pair of members is compared in the methods that have both. The methods disagree on it if two put it in opposite orders, each by more than any stated margin, and it's otherwise too close to tell if one is within that margin. Signs are counted likewise. A percentage is null where the mean size is within the margin. Agreement between methods doesn't show that they're right.", "quantities": [{"quantity": "the energy of Mo(solid) + 12 CH4(g) + 4 NH3(g) → Mo((CH3)3CN)2(CH3NCH2)(N(CH3)2)* + 15.5 H2(g), in eV", "methods_and_checks": ["Plane-wave PAW DFT. rev-vdW-DF2 made the structures and vibrations, from starts that learned potentials proposed, and r²SCAN+rVV10, optB88-vdW and RPBE are single points on those structures. optB88-vdW is close kin to rev-vdW-DF2, so their agreement shows little, and RPBE has no dispersion, so it binds large fragments too weakly. A star marks what is adsorbed. Each fragment is alone in its cell on a clean face, where a film that grows is crowded and rough. Energies are electronic, with no zero-point energy unless they say so. Against 9 binding energies of H, O and small molecules on Ru, Rh and Ir, derived from measurements, the mean absolute error was 0.33 eV (29% of the mean size) in rev-vdW-DF2, 0.49 (43%) in r²SCAN+rVV10, 0.33 (29%) in optB88-vdW and 0.29 (25%) in RPBE. In rev-vdW-DF2, all of them were too strong. RPBE's error is mostly that of NH₃ and two alkanes, which it binds too weakly or not at all. In rev-vdW-DF2, 7 differences between them of over 0.2 eV (0.61 on average) were 25% off, and 100% had the right sign. So rev-vdW-DF2 missed our pass mark (0.2 eV and 25%, with differences under 50% off and 85% right in sign). Trends between faces are barely tested. No measured case had a halogen, a precursor or a large ligand, or was on Mo or a compound. In all 26 whole reactions that were checked against tabulated enthalpies (of metal halides, carbonyls and RuO₄), all four methods put the way from the gaseous precursor to the film too far uphill, by a mean 1.6 to 1.9 eV a molecule (47% to 57% of the mean size). Their spread doesn't show this error, and how it's shared among the steps is unknown."], "members": [{"member": "Mo(110)", "rev-vdW-DF2": 5.64, "r²SCAN+rVV10": 6.57, "optB88-vdW": 5.25, "RPBE": 12.01}, {"member": "Mo(111)", "rev-vdW-DF2": 5.47, "r²SCAN+rVV10": 6.19, "optB88-vdW": 5.2, "RPBE": 12.4}, {"member": "Mo(321)", "note": "In DFT 1 of its 4 starts didn't stay whole, and the lowest of those became Mo((CH3)3CN)2(CH3NCH2)* + N(CH3)2*, so this minimum may be a high and short-lived one, whose energy is no guide to how strongly the face binds it.", "rev-vdW-DF2": 5.16, "r²SCAN+rVV10": 5.94, "optB88-vdW": 4.87, "RPBE": 11.87}, {"member": "Mo₃Si(110)", "rev-vdW-DF2": 7.8, "r²SCAN+rVV10": 9.14, "optB88-vdW": 7.31, "RPBE": 13.54}, {"member": "Mo₅Si₃(110)", "rev-vdW-DF2": 8.71, "r²SCAN+rVV10": 10.0, "optB88-vdW": 8.3, "RPBE": 14.94}, {"member": "hexagonal MoSi₂(10-11)", "rev-vdW-DF2": 8.02, "r²SCAN+rVV10": 9.1, "optB88-vdW": 7.61, "RPBE": 13.81}, {"member": "tetragonal MoSi₂(110)", "rev-vdW-DF2": 7.65, "r²SCAN+rVV10": 9.06, "optB88-vdW": 7.23, "RPBE": 13.85}, {"member": "tetragonal MoSi₂(112)", "rev-vdW-DF2": 8.0, "r²SCAN+rVV10": 9.12, "optB88-vdW": 7.48, "RPBE": 13.22}, {"member": "β-Mo₂N(001)", "note": "It had the program's warning on its electronic state: density in vacuum.", "rev-vdW-DF2": 5.43, "r²SCAN+rVV10": 6.15, "optB88-vdW": 4.93, "RPBE": 12.52}], "agreement": {"margin": 0.05, "all methods but RPBE": {"on_each_member's_sign": {"agree": 9, "disagree": 0}, "on_each_pair's_order": {"agree": 30, "disagree": 0, "too_close_to_tell": 6}}, "all methods": {"on_each_member's_sign": {"agree": 9, "disagree": 0}, "on_each_pair's_order": {"agree": 27, "disagree": 6, "too_close_to_tell": 3}}, "r²SCAN+rVV10 against rev-vdW-DF2": {"on_each_member's_sign": {"agree": 9, "disagree": 0}, "on_each_pair's_order": {"agree": 31, "disagree": 0, "too_close_to_tell": 5}, "mean_difference": 1.04, "mean_absolute_difference_as_percent_of_the_mean_size": 15.2, "mean_absolute_difference_in_changes_between_members_as_percent_of_their_mean_size": 20.0}, "optB88-vdW against rev-vdW-DF2": {"on_each_member's_sign": {"agree": 9, "disagree": 0}, "on_each_pair's_order": {"agree": 33, "disagree": 0, "too_close_to_tell": 3}, "mean_difference": -0.411, "mean_absolute_difference_as_percent_of_the_mean_size": 6.0, "mean_absolute_difference_in_changes_between_members_as_percent_of_their_mean_size": 6.3}, "RPBE against rev-vdW-DF2": {"on_each_member's_sign": {"agree": 9, "disagree": 0}, "on_each_pair's_order": {"agree": 28, "disagree": 5, "too_close_to_tell": 3}, "mean_difference": 6.25, "mean_absolute_difference_as_percent_of_the_mean_size": 91.0, "mean_absolute_difference_in_changes_between_members_as_percent_of_their_mean_size": 44.7}}}]}